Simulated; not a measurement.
{"material": "PdSn₃ with Ni on 4 of 8 Pd sites", "family": "alloyed compounds of solder joints and wire bonds", "design": {"compound": "PdSn3", "pad_additive": "Ni", "pad_percent": 50, "solder_additive": "none", "solder_percent": 20}, "formula": "PdNiSn6", "started_from": "a measured structure of the plain compound (Solid State Sciences 6, 147, 2004; Crystallography Open Database 1536193)", "space_group_of_that_start": "Cmce", "method": "r²SCAN, at 0 K, with the cell and atoms relaxed and without spin–orbit coupling", "check_against_measurements": {"summary": "For plain compounds the change of volume passed its check against diffraction, where differences between two missed by 1.6 percentage points (root mean square, 106 crystals), or 2.1 for those of Fe and Co (19). So did an additive's effect on it in alloys without Fe or Co, missing by 0.8 in 10 series. The heat was compared with calorimetry on 52 crystals, and on 11 additions, whose effects it missed by 3.7 kJ for each mole of atoms, against a bar of 2.5, and the energy above rivals is unchecked.", "properties": {"change of volume": {"bar": "missed, with an error in an additive's effect of 1.01 percentage points in alloys with Fe or Co, the only ones that missed, against a bar of 1 and 1.7 for predicting no change", "least_change_taken_as_resolved": "2.2 percentage points"}, "heat of reaction": {"bar": "missed, with an error in a change of 11 kJ for each mole of atoms, against a bar of 8 and 27 for predicting no change", "least_change_taken_as_resolved": "11.1 kJ/mol of atoms"}}}, "warnings": "The compound is in the lowest of the ordered structures that were tried, which isn't always the one that is known, and it may form only when hot or under pressure. Most measured compounds of Cu, Ni, Fe and Co give out more heat than is calculated, so a positive heat needn't mean that one doesn't form. The rivals are the elements and a list of binary compounds, calculated in the same way, with no solid solutions or ternary compounds. Phonons aren't tested.", "volume_change_on_forming_from_the_solid_elements_percent": -7.31, "heat_of_formation_kJ_per_mole_of_atoms": -19.96, "energy_above_its_rivals_kJ_per_mole_of_atoms": 2.11, "rivals_lowest_mixture_by_shares_of_the_atoms": {"Sn": 0.333, "Ni3Sn4": 0.292, "PdSn2": 0.375}, "largest_move_of_an_atom_on_relaxing_angstrom": 0.11, "largest_strain_of_the_cells_shape_percent": 0.8, "passes_the_test_of_stability": true, "test_of_stability": "On relaxing, no atom moves by over 0.6 Å and the cell's shape strains by at most 12%. The crystal also lies at most 5 kJ for each mole of atoms above its rivals, or, if the compound without additives already lies above its own rivals, at most 5 kJ more than that.", "volume_cubic_angstrom_per_atom": 22.108, "density_g_per_cm3": 8.238, "structure_before_relaxing": {"cell_angstrom": [[3.2141, -8.534, 0.0], [3.2141, 8.534, 0.0], [0.0, 0.0, 6.4581]], "symbols": ["Ni", "Ni", "Pd", "Pd", "Sn", "Sn", "Sn", "Sn", "Sn", "Sn", "Sn", "Sn", "Sn", "Sn", "Sn", "Sn"], "fractional_positions": [[0.9146, 0.0854, 0.0], [0.0854, 0.9146, 0.0], [0.5854, 0.4146, 0.5], [0.4146, 0.5854, 0.5], [0.1601, 0.1601, 0.6609], [0.8399, 0.8399, 0.3391], [0.3399, 0.3399, 0.1609], [0.6601, 0.6601, 0.8391], [0.0018, 0.339, 0.3307], [0.9982, 0.661, 0.6693], [0.4982, 0.161, 0.8307], [0.5018, 0.839, 0.1693], [0.661, 0.9982, 0.6693], [0.339, 0.0018, 0.3307], [0.839, 0.5018, 0.1693], [0.161, 0.4982, 0.8307]]}, "structure_after_relaxing": {"cell_angstrom": [[3.2015, -8.5989, -0.0014], [3.2015, 8.5989, -0.0014], [-0.0027, -0.0, 6.4245]], "symbols": ["Ni", "Ni", "Pd", "Pd", "Sn", "Sn", "Sn", "Sn", "Sn", "Sn", "Sn", "Sn", "Sn", "Sn", "Sn", "Sn"], "fractional_positions": [[0.91912, 0.08088, 0.0], [0.08088, 0.91912, 0.0], [0.58518, 0.41482, 0.5], [0.41482, 0.58518, 0.5], [0.15604, 0.15604, 0.66931], [0.84396, 0.84396, 0.33069], [0.33, 0.33, 0.1558], [0.67, 0.67, 0.8442], [0.00125, 0.33392, 0.31528], [0.99875, 0.66608, 0.68472], [0.4844, 0.15164, 0.83065], [0.5156, 0.84836, 0.16935], [0.66608, 0.99875, 0.68472], [0.33392, 0.00125, 0.31528], [0.84836, 0.5156, 0.16935], [0.15164, 0.4844, 0.83065]]}, "additives_sites": "One ordered arrangement, the lowest that the learned potential PET-MAD found on relaxing candidates. It also gave the starting volume.", "unused_percentage": "Where the design's additive is \"none\", nothing is added, and the percentage beside it has no effect.", "run_times": ["search of arrangements with the learned potential PET-MAD (32 atoms): 58 s on 16 vCPUs (AMD EPYC).", "r²SCAN relaxation of the cell, 2 runs (16 atoms): 137 to 140 s each on 16 vCPUs (AMD EPYC).", "r²SCAN bands in the DFT code (16 atoms): 30 s on 16 vCPUs (AMD EPYC)."]}